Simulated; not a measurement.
{"formula": "Bi5Nb3O15", "space_group": "Pnc2", "property": "effective masses", "method": {"name": "r²SCAN+rVV10 without spin–orbit coupling or phonons, as the bare bands' conductivity masses, averaged over each edge's carriers at 300 K", "program": "The DFT code and BoltzTraP2 26.3.1", "known_error": "We have no test on bands as narrow as its holes', whose masses depend strongly on the functional, and whose real carriers often hop as small polarons, while in our tests the electrons' masses of 12 semiconductors were 8% off HSE06's."}, "notes": ["The layers lie in the bc plane.", "A carrier's mass is the harmonic mean over directions.", "The distance to the next band is the least at one k-point, among the states within 0.1 eV of the edge.", "Spin–orbit coupling on its heavy atoms can change the masses markedly.", "Values are capped at 50 mₑ. A heavier mass is only rough, and the interpolation's noise can make it far too light.", "The remaining notes are on the crystal's structure and ground state.", "The gap in r²SCAN+rVV10 is typically 20 to 30% too narrow, by our tests."], "structure": {"cell": {"a": 21.428, "b": 5.459, "c": 5.53}, "sites": [["Bi", "2a", 0, 0, 0], ["Bi", "4c", 0.257, 0.0097, 0.0581], ["Bi", "4c", 0.3765, 0.5206, 0.0155], ["Nb", "2b", 0.5, 0, 0.0751], ["Nb", "4c", 0.1093, 0.0004, 0.5808], ["O", "2a", 0, 0, 0.6177], ["O", "4c", 0.0904, 0.771, 0.8681], ["O", "4c", 0.0885, 0.2445, 0.853], ["O", "4c", 0.1919, 0.0082, 0.5864], ["O", "4c", 0.3063, 0.7496, 0.3251], ["O", "4c", 0.3084, 0.2444, 0.3134], ["O", "4c", 0.4117, 0.5922, 0.6356], ["O", "4c", 0.4804, 0.2458, 0.3635]], "relaxed_in": "r²SCAN+rVV10", "starting_structure": "a calculated one from the Materials Project"}, "values": {"electron_mass_mₑ": 0.88, "electron_masses_by_direction_mₑ": {"along c": 0.58, "along b": 0.59, "along a": "over 50"}, "electron_mass_within_layers_mₑ": 0.59, "electron_density_of_states_mass_mₑ": 1.6, "effective_density_of_conduction_states_at_300_K_per_cm3": 5e+19, "conduction_bottom_at": "Γ", "distance_to_the_next_conduction_band_eV": 0.0, "hole_mass_mₑ": 6.8, "hole_masses_by_direction_mₑ": {"along b": 4.1, "along c": 5.2, "along a": "over 50"}, "hole_mass_within_layers_mₑ": 4.6, "hole_density_of_states_mass_mₑ": 6.3, "effective_density_of_valence_states_at_300_K_per_cm3": 4e+20, "valence_top_at": "Γ", "distance_to_the_next_valence_band_eV": 0.0}, "ground_state": {"method": "r²SCAN+rVV10", "program": "dft", "energy_above_hull_meV_per_atom": 14, "magnetic_order": "none"}, "notes_on_the_results": {"notes": ["Electrons, whose edge lies at Γ: 0.58 mₑ along c, 0.59 along b and over 20000 along a, with a harmonic mean of 0.88. Within the layers the mass runs from 0.58 mₑ along c to 0.59 along b, with a harmonic mean of 0.59. Their density-of-states mass, with all bands and valleys, is 1.57 mₑ. At the edge's own wavevector, the next band lies 0.01 eV higher. Among the states within 0.1 eV of the edge, that vertical distance falls to zero.", "Holes, whose edge lies at Γ: 4.14 mₑ along b, 5.24 along c and 160 along a, with a harmonic mean of 6.83. Within the layers the mass runs from 4.14 mₑ along b to 5.24 along c, with a harmonic mean of 4.62. Their density-of-states mass, with all bands and valleys, is 6.31 mₑ. At the edge's own wavevector, the next band lies 0.04 eV lower. Among the states within 0.1 eV of the edge, that vertical distance falls to zero."]}, "run_times": {"this_property": ["r²SCAN+rVV10 single point with band energies, 6 runs (46 atoms, 16 k-points): from 18 s (bands at 2 k-points) to 3.9 min (bands at 320 k-points) on 16 vCPUs (AMD EPYC), summing to 12 min.", "BoltzTraP2, band interpolation and Boltzmann transport (46 atoms, 8 bands, 404 irreducible k-points): 3 s on 4 vCPUs (Intel Xeon).", "Together these used 3.1 vCPU-hours."]}}